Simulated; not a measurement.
{"formula": "SrBiGaO4", "space_group": "Cmcm", "property": "electric field gradients and quadrupole couplings", "method": {"name": "r²SCAN", "program": "dft", "known_error": "In our tests on 74 crystals, 83 quadrupole couplings of various elements lay typically 10% from the measured ones, and within 25% four times in five, though small ones can be far off."}, "notes": ["The gradients are for atoms at rest. Vzz is the tensor's principal value of largest size. A coupling is the size of eQVzz/h, for the isotope's tabulated quadrupole moment Q (Stone, IAEA, INDC(NDS)-0833, 2021, and for Bi arXiv:2503.19488). A site's number counts its element's sites in the structure's order. The gradients are calculated with harder PAW data than usual, which can change the gradients at elements other than Bi by about a tenth.", "Spin–orbit coupling is left out, which can move the gradients at and beside Bi. In our tests it moved some heavy elements' by next to nothing, and Bi's in Bi₂Se₃ by over half.", "The remaining notes are on the crystal's structure and ground state.", "With spin–orbit coupling a gap in r²SCAN is usually too narrow, so it needn't be nearer the real one than the gap without."], "caution": "Some of these results are doubtful; see the notes after them.", "structure": {"cell": {"a": 6.179, "b": 9.577, "c": 7.538}, "sites": [["Sr", "4a", 0, 0, 0], ["Bi", "4c", 0, 0.3252, 0.25], ["Ga", "4c", 0, 0.6396, 0.25], ["O", "8f", 0, 0.2622, 0.5464], ["O", "8g", 0.2205, 0.4983, 0.25]], "relaxed_in": "r²SCAN", "starting_structure": "a calculated one from the Alexandria database"}, "values": {"sites": {"Sr": {"Vzz_1e21_V_per_m2": -5.81, "asymmetry": 0.66, "isotope": "87Sr", "quadrupole_coupling_size_MHz": 42.9, "highest_NQR_line_MHz": 6.89}, "Bi": {"Vzz_1e21_V_per_m2": -43.7, "asymmetry": 0.46, "Vzz_axis": "along b", "isotope": "209Bi", "quadrupole_coupling_size_MHz": 446, "highest_NQR_line_MHz": 73.0}, "Ga": {"Vzz_1e21_V_per_m2": 10.4, "asymmetry": 0.73, "isotope": "69Ga", "quadrupole_coupling_size_MHz": 43.0, "highest_NQR_line_MHz": 23.4}, "O1": {"Vzz_1e21_V_per_m2": 6.5, "asymmetry": 0.34, "isotope": "17O", "quadrupole_coupling_size_MHz": 4.02, "highest_NQR_line_MHz": 1.18}, "O2": {"Vzz_1e21_V_per_m2": 6.61, "asymmetry": 0.92, "isotope": "17O", "quadrupole_coupling_size_MHz": 4.09, "highest_NQR_line_MHz": 1.1}}}, "ground_state": {"method": "r²SCAN", "program": "dft", "energy_above_hull_meV_per_atom": 106, "magnetic_order": "none"}, "notes_on_the_results": {"notes": ["By Löwdin's projections, Bi's p orbital along the axis of Vzz holds 0.62 electrons, and the two across it 0.52 each on average. These counts move charge from anions to cations, so they compare only between sites with like neighbours, and to about 0.03 electron. In our tests an imbalance of under 0.2 electron followed the gradient poorly.", "Where the asymmetry is near 1, Vzz's sign and axis say little.", "The remaining notes are on the crystal's structure and ground state.", "Without spin–orbit coupling, a wide gap in r²SCAN of an oxide of Bi is typically within about 10% of the measured edge of absorption."]}, "run_times": {"this_property": ["r²SCAN single point with electric field gradients (14 atoms, 180 k-points, 800 eV cutoff): 40 s on 4 vCPUs (AMD EPYC).", "r²SCAN single point (14 atoms, 180 k-points): 27 s on 4 vCPUs (AMD EPYC).", "Together these used 4.5 vCPU-minutes."]}}